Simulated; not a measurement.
{"formula": "CoPt3", "space_group": "Pm-3m", "property": "dilute substitutional solute", "of": {"solute": "Mn"}, "method": {"name": "r²SCAN supercell, relaxed in a fixed cell and corrected for its strain", "program": "dft", "known_error": "In pure non-magnetic metals, plain r²SCAN missed 22 measured heats of solution by 0.13 eV on average and up to 0.5, 32 changes of volume by 0.6 Å³ and up to 3.8, with transition metals' the worst, and 18 bindings with a vacancy by 0.07 eV and up to 0.2, and all three heats at saturation were 0.3 to 0.7 eV too high; no compound was checked; no magnet was checked in this functional."}, "notes": ["One atom of Mn took the place of one of Co or Pt in a ferromagnetic supercell of 48 atoms that repeats every 9.5 Å, and the atoms were relaxed in the fixed cell. Each of two unlike sites was calculated.", "The values leave out spin–orbit coupling.", "The remaining notes are on the crystal's structure and ground state.", "r²SCAN can give a metal moments that are too large, or that the real one lacks, and can choose the wrong order."], "values": {"replaces": "Co", "heat_of_solution_from_its_element_eV": -1.87, "chemical_potential_of_the_replaced_atom_for_that_heat_from_its_element_eV": -0.44, "heat_of_solution_at_saturation_eV": 0.09, "change_of_volume_Å3_per_solute_atom": 2.0, "solute_moment_μB": 4.1}, "structure": {"cell": {"a": 3.871}, "sites": [["Co", "1a", 0, 0, 0], ["Pt", "3c", 0, 0.5, 0.5]], "relaxed_in": "r²SCAN", "starting_structure": "a measured one from the Crystallography Open Database"}, "ground_state": {"method": "r²SCAN", "program": "dft", "energy_above_hull_meV_per_atom": 0, "magnetic_order": "ferromagnetic"}, "notes_on_the_results": {"notes": ["Its heat of solution on Co is −1.87 eV, counted from antiferromagnetic δ-Mn (space group Im-3m, lower in r²SCAN than its usual form), so dissolving it gives off heat. That is for the growth of the host that favours the solute most, with a chemical potential, counted from the element at 0 K, of −0.44 eV for Co, in equilibrium with solid Co₂Pt₇ (structure by analogy). The heat would be −0.98 eV on Pt, in the growth that favours each. So those differences needn't be site preferences. The Mn prefers the site of Co to that of Pt by 0.94 eV where the host is grown poorest in Co, and the site of Co to that of Pt by 0.75 eV where it is poorest in Pt. At saturation the heat on Co is 0.09 eV, with chemical potentials, counted from the elements at 0 K, of −1.94 eV for Mn and −0.41 eV for Co, in equilibrium with solid MnPt₃ from the Materials Project. The higher the heat at saturation, the less dissolves.", "With the Mn on Co, relaxing moves the nearest atoms: 12 Pt by 0.01 Å outwards. The Mn stays on the site, and as nearest neighbours has 12 Pt at 2.75 Å. By the cell's stress and the host's bulk modulus, each atom of Mn would swell the crystal by 2.0 Å³, or 14% of a mean atom's volume. The Mn has a moment of 4.06 μB, along the host's. It changes the crystal's net moment by +1.67 μB.", "On Pt the Mn would change the volume by −1.2 Å³, has a moment of 3.92 μB along the host's, and has 8 Pt at 2.70 Å and 4 Co at 2.76 Å.", "No site between the atoms was calculated. Each cell was relaxed again after the Mn had been pushed 0.3 Å off its place, so that no symmetry could hold it. That gained no more than 0.02 eV. A lower form may still have been missed. Zero-point motion and the entropy of vibrations are left out."]}, "run_times": {"this_property": ["Choice of a supercell: 3 s on 16 vCPUs (AMD EPYC).", "r²SCAN single point (4 atoms, 2,592 k-points, spin-polarised): 38 s on 4 vCPUs (AMD EPYC).", "r²SCAN single point, 2 runs (4 atoms, 2,592 k-points, spin-polarised): 53 to 72 s each on 4 vCPUs (AMD EPYC).", "r²SCAN single point, 6 runs (48 atoms, spin-polarised): from 59 s (3×3×3 k-mesh) to 18 min (6×6×6 k-mesh) on 16 vCPUs (AMD EPYC), summing to 29 min.", "r²SCAN relaxation in a fixed cell, 6 runs (48 atoms, 3×3×3 k-mesh, spin-polarised): from 83 s (4 steps) to 5.5 min (5 steps) on 16 vCPUs, summing to 18 min.", "Together these used 13 vCPU-hours.", "Its runs, timed or not, include those on the perfect crystal, but not any shared ones behind its elements' energies and its competing phases."]}}